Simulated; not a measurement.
{"formula": "BaNi5", "space_group": "P6/mmm", "property": "orbital make-up of the electronic states", "method": {"name": "r²SCAN, with Löwdin's projections of the states", "program": "our DFT code", "known_error": "In our tests on 61 crystals, our DFT code and VASP agreed within 0.05 eV on a centre and 1 point on a share nine times in ten, but another choice of orbitals often changes a share by 10 to 60% of itself, and typically moves a centre by 0.1 eV, or by 0.3 for an early metal's d and 0.7 for a metal's p."}, "notes": ["Our DFT code projects the states on free atoms' orbitals, made orthogonal by Löwdin's method, and our own script averages over energy, so counts and shares are approximate.", "A shell's centre is the mean energy of the middle 80% of its filled states, over all its element's atoms, and its marks are the means around their 10% and 90% points. Its count includes its share of the bonds, so a formally empty shell has one too.", "Energies are from the Fermi level, and states are counted down to −12 eV, or −17 for Ba 5p. A shell may have gaps between its marks, so its centre is a mean and needn't be a level. Weight in a distant band can pull a mark far out, and the centre too.", "Densities of states are of both spins, and are converged to about 5%, except beside narrow peaks and in dips. Those at the Fermi level are averaged over about 0.1 eV, so beside a steep edge they take in its tail.", "The rest of the states lies in shells that aren't named, such as most elements' outer s, or in no orbital, as between the atoms. Most metals' empty p shells aren't projected on, so their neighbours' counts and shares take in part of that weight.", "The empty d shell of Ba is projected on for the shares, and not for the counts.", "The d shell of Ba is wide enough to take in part of the neighbours' states, so its weight at the Fermi level can be too high.", "These states are calculated without spin–orbit coupling, which would split Ba 5p.", "The remaining notes are on the crystal's structure and ground state.", "r²SCAN can give a metal moments that are too large, or that the real one lacks, and can choose the wrong order."], "structure": {"cell": {"a": 5.15, "c": 3.881}, "sites": [["Ba", "1a", 0, 0, 0], ["Ni", "2c", "1/3", "2/3", 0], ["Ni", "3g", 0.5, 0, 0.5]], "relaxed_in": "r²SCAN", "starting_structure": "a calculated one from the Alexandria database"}, "values": {"filled_shells": {"Ba 5p": {"electrons_per_atom": 5.9, "centre_eV": -12.76, "lower_mark_eV": -13.1, "upper_mark_eV": -10.6}, "Ni 3d": {"electrons_per_atom": 8.9, "centre_eV": -1.73, "lower_mark_eV": -3.2, "upper_mark_eV": -0.5}}, "states_at_the_fermi_level_per_eV_per_atom": 0.83, "mean_states_per_eV_per_atom_in_ranges_from_the_fermi_level": {"−1.5 to 0 eV": 2.38, "−0.3 to 0 eV": 1.29, "0 to 0.3 eV": 0.7, "0 to 1.5 eV": 0.53}, "shares_at_the_fermi_level_percent": {"Ni 3d": 83, "Ba 5d": 4, "the rest": 13}, "states_at_the_fermi_level_per_eV_per_atom_of_its_element": {"Ba 5d": 0.21, "Ni 3d": 0.83}}, "ground_state": {"method": "r²SCAN", "program": "our DFT code", "energy_above_hull_meV_per_atom": 132, "magnetic_order": "ferromagnetic"}, "notes_on_the_results": {"notes": ["Within 1.5 eV of the Fermi level the density of states, per eV and atom and averaged over about 0.1 eV, is highest (3.54) at −1.20 eV. It stays above half of that from −2.53 to −0.43 eV, which reaches beyond those 1.5 eV. Within 1.5 eV of the Fermi level it is lowest (0.32) at +1.10 eV."]}, "run_times": {"this_property": ["Our DFT code, r²SCAN single point with density of states, 2 runs (6 atoms, 576 k-points, 3,825-point k-mesh for the density of states, spin-polarised): 37 to 40 s each on 16 vCPUs (Intel Xeon).", "Of these, the runs added for the analysis of the shells (methods run: r²SCAN) used 11 vCPU-minutes.", "Of these, the runs added for the analysis of the Fermi level (methods run: r²SCAN) used 9.9 vCPU-minutes.", "A calculation may also rest on runs that weren't added for it."]}}